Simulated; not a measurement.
{"formula": "RbCaFe4As4", "space_group": "P4/mmm", "property": "electric field gradients and quadrupole couplings", "method": {"name": "r²SCAN", "program": "dft", "known_error": "In our tests on 74 crystals, none a known magnet or with a U, 83 quadrupole couplings lay typically 10% from the measured ones, but small ones can be far off, and in four salts with nearly degenerate d orbitals Fe's Mössbauer splittings were mostly 1.6 to 3 times too large."}, "notes": ["The gradients are for atoms at rest. Vzz is the tensor's principal value of largest size. A coupling is the size of eQVzz/h, for the isotope's tabulated quadrupole moment Q (Stone, IAEA, INDC(NDS)-0833, 2021). A site's number counts its element's sites in the structure's order.", "The gradients are those of the magnetic state, whose order, uneven filling of the orbitals or slight distortion can give a site a gradient or an asymmetry that the structure's symmetry forbids. Where it makes a site's atoms differ, the largest is given. An NQR line leaves out the hyperfine field of that order, which would split it.", "The remaining notes are on the crystal's structure and ground state.", "r²SCAN puts the magnetic metals Cr, Fe and Co too low in energy beside many of their compounds, so one that has been made can seem unstable, most of all where that element is among its competing phases.", "In square sheets of Fe in tetrahedra, r²SCAN gives moments that are too large, and often a gap. Real crystals with such sheets are mostly metals, with smaller moments or, as in FeSe and LiFeAs, no magnetic order.", "r²SCAN can give a metal moments that are too large, or that the real one lacks, and can choose the wrong order."], "caution": "Some of these results are doubtful; see the notes after them.", "values": {"sites": {"Rb": {"Vzz_1e21_V_per_m2": -3.84, "asymmetry": 0.2, "isotope": "87Rb", "quadrupole_coupling_size_MHz": 12.4, "highest_NQR_line_MHz": 6.23}, "Ca": {"Vzz_1e21_V_per_m2": 0.44, "asymmetry": 0.55, "isotope": "43Ca", "quadrupole_coupling_size_MHz": 0.432, "highest_NQR_line_MHz": 0.09}, "Fe": {"Vzz_1e21_V_per_m2": -4.12, "asymmetry": 0.54}, "As1": {"Vzz_1e21_V_per_m2": -3.99, "asymmetry": 0.53, "Vzz_axis": "at right angles to c", "isotope": "75As", "quadrupole_coupling_size_MHz": 30.0, "highest_NQR_line_MHz": 15.7}, "As2": {"Vzz_1e21_V_per_m2": -2.52, "asymmetry": 0.53, "Vzz_axis": "along c", "isotope": "75As", "quadrupole_coupling_size_MHz": 19.0, "highest_NQR_line_MHz": 9.92}}}, "structure": {"cell": {"a": 3.911, "c": 13.468}, "sites": [["Rb", "1a", 0, 0, 0], ["Ca", "1d", 0.5, 0.5, 0.5], ["Fe", "4i", 0, 0.5, 0.272], ["As", "2g", 0, 0, 0.3804], ["As", "2h", 0.5, 0.5, 0.1669]], "relaxed_in": "r²SCAN", "starting_structure": "a calculated one from the Materials Project"}, "ground_state": {"method": "r²SCAN", "program": "dft", "energy_above_hull_meV_per_atom": 25, "magnetic_order": "antiferromagnetic"}, "notes_on_the_results": {"notes": ["By Löwdin's projections, As1's p orbital along the axis of Vzz holds 1.42 electrons, and the two across it 1.36 each on average; As2's p orbital along the axis of Vzz holds 1.44 electrons, and the two across it 1.37 each on average. These counts move charge from anions to cations, so they compare only between sites with like neighbours, and to about 0.03 electron. In our tests an imbalance of under 0.2 electron followed the gradient poorly.", "At Rb, Ca and Fe, a coarser mesh of k-points may change the gradient by up to a quarter, or by 0.04 × 10²¹ V/m² where it is small.", "The remaining notes are on the crystal's structure and ground state.", "In its magnetic order, a distortion strains the crystal by up to 1.7%, which is averaged out in the structure that is given."]}, "run_times": {"this_property": ["r²SCAN single point with electric field gradients, 2 runs (20 atoms, spin-polarised): 88 s (240 k-points) and 2.8 min (486 k-points) on 16 vCPUs (AMD EPYC).", "r²SCAN single point (20 atoms, 240 k-points, spin-polarised): 1.8 min on 16 vCPUs (AMD EPYC).", "Together these used 97 vCPU-minutes."]}}